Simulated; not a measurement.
{"formula": "K3SmU2S6", "space_group": "C2/m", "property": "relaxed structure and formation energy", "method": {"name": "r²SCAN+rVV10", "program": "our DFT code", "known_error": "On compounds of Pa to Cm in our tests, with or without rVV10, it missed over 50 measured formation enthalpies by 0.07 to 0.08 eV per atom and 147 volumes by 2.2% on average. Its competing phases and elements may have used any of our builds. Put on one zero, their energies agreed within 0.13 meV per atom in nine of ten, but about one magnetic run in fifty ended in another state."}, "notes": ["A learned potential took the relaxation's first steps, and DFT finished it. No distortion of lower symmetry was looked for, except any that an order of spins or orbitals brings, so the crystal may be unstable against one.", "The hull is built from a list of measured and predicted phases of these elements, in the same method. Most of those were relaxed by a learned potential and then loosely by DFT, which in a few left the potential's cell as it was.", "A label such as K1 counts that element's sites, in the structure's order.", "The formation energy is relative to bcc K, rhombohedral Sm, α-U and orthorhombic S₈.", "Our list of phases has no other structure of this formula, so none was compared.", "Sm is calculated as trivalent, with its 4f electrons held in the core, so their moment and levels are left out. Its PAW file is pslibrary's, regenerated with an added f projector that was set by agreement with VASP.", "Holding 4f in the core leaves false steps in formation energy from one lanthanide to the next. The energy above the hull mostly cancels these steps. A frozen 4f shell overstates the lanthanides' contraction.", "A partly filled 5f shell has several states in r²SCAN, and a calculation can end in one that is up to 0.1 eV per atom above the lowest, with another gap and another ranking of the magnetic orders.", "The moments on uranium are the spins alone, without the orbital moment, which opposes the spin and is usually as large or larger. The real moments on uranium, and their order, may be quite different, or they may vanish.", "Uranium has no stable isotope, so this crystal is radioactive.", "In our tests on compounds of Th, Pa and U, spin–orbit coupling's change in the formation energy was up to 0.08 eV per atom more positive in VASP than in our DFT code.", "Its values with spin–orbit coupling are our DFT code's without it, plus the changes that VASP finds in r²SCAN, since our DFT code can't add it with our PAW files that hold 4f electrons in the core.", "r²SCAN+rVV10 can give a metal moments that are too large, or that the real one lacks, and can choose the wrong order."], "caution": "Some of these results are doubtful; see the notes after them.", "structure": {"cell": {"a": 7.153, "b": 12.384, "c": 7.656, "beta": 108.12}, "sites": [["K", "2a", 0, 0, 0], ["K", "4g", 0, 0.3338, 0], ["Sm", "2d", 0, 0.5, 0.5], ["U", "4h", 0, 0.1666, 0.5], ["S", "4i", 0.2369, 0, 0.7089], ["S", "8j", 0.2362, 0.3335, 0.7087]], "relaxed_in": "r²SCAN+rVV10", "before_relaxation": {"source": "a calculated one from the Alexandria database", "space_group": "C2/m", "cell": {"a": 7.06, "b": 12.229, "c": 7.786, "beta": 107.6}, "sites": [["K", "2a", 0, 0, 0], ["K", "4g", 0, 0.3349, 0], ["Sm", "2d", 0, 0.5, 0.5], ["U", "4h", 0, 0.1668, 0.5], ["S", "4i", 0.2285, 0, 0.7047], ["S", "8j", 0.2382, 0.3302, 0.7049]]}}, "values": {"formation_energy_eV_per_atom": -1.909, "energy_above_hull_meV_per_atom": 1, "band_gap_eV": 0.0, "states_at_fermi_level_per_eV_per_atom": 0.06, "unenhanced_sommerfeld_coefficient_mJ_per_K2_per_mol_of_atoms": 0.15, "density_g_per_cm3": 4.82, "volume_Å3_per_atom": 26.85, "magnetic_order_without_4f_moments": "ferromagnetic", "kind_of_order_is_decided_in_this_method": false, "net_moment_without_4f_moments_μB_per_formula_unit": 6.0, "formation_energy_with_spin_orbit_eV_per_atom": -1.888, "band_gap_with_spin_orbit_eV": 0.0, "states_at_fermi_level_with_spin_orbit_per_eV_per_atom": 0.0, "dimensions_of_bonding": 3, "is_polar": false, "nearest_neighbours_Å": {"Sm–S": 2.82, "U–S": 2.83, "K–S": 3.18}, "neighbours": {"K1": "6 S at 3.19 Å [KS₆ octahedron, angles 81 to 99°]", "K2": "6 S (2 at 3.18 and 4 at 3.19 Å) [KS₆ octahedron, angles 81 to 99°]", "Sm": "6 S at 2.82 Å [SmS₆ octahedron, angles 86 to 94°]", "U": "6 S at 2.83 Å [US₆ octahedron, angles 86 to 94°]", "S1": "1 Sm at 2.82 Å, 2 U at 2.83 Å and 3 K (2 at 3.18 and 1 at 3.19 Å)", "S2": "1 Sm at 2.82 Å, 2 U at 2.83 Å and 3 K at 3.19 Å"}, "lowest_mixture_of_other_formulas": [{"formula": "KUS2", "space_group": "R-3m", "share_of_atoms": 0.667, "formation_energy_eV_per_atom": -1.777, "structure_is_from": "Alexandria"}, {"formula": "KSmS2", "space_group": "R-3m", "share_of_atoms": 0.333, "formation_energy_eV_per_atom": -2.176, "structure_is_from": "the Materials Project"}], "energy_above_that_mixture_meV_per_atom": 1}, "notes_on_the_results": {"notes": ["The values with spin–orbit coupling rest on a further run, with no atom moved and the spins started along c. All the others leave it out. With Pa to Cm we haven't tested the coupling's effect on the formation energy against measurement, and it can differ much between functionals and between programs. The coupling's change in the states at the Fermi level is from a coarse mesh of k-points, which in our tests left it up to 0.06 per eV per atom off.", "The states at the Fermi level are averaged over about 0.1 eV. Its bands overlap so little that this average may be what gives it most of them, so they and the Sommerfeld coefficient are only rough.", "Through its 6 S, Sm shares edges with 6 U. Through its 6 S, U shares edges with 3 Sm and 3 U. That count leaves out K.", "The magnetic order is undecided, since an order that lay near or below parallel spins in rougher runs has no final run on this structure.", "Any gap is under 0.05 eV, as the valence and conduction bands touch or nearly do. They are at most 0.02 eV apart. r²SCAN puts the filled 5f levels of uranium too high and the empty ones too low, which can close a gap, and then makes its magnetic order unreliable.", "In VASP's r²SCAN it has no gap with spin–orbit coupling, as the valence and conduction bands, of both spins together, overlap by at least 0.02 eV.", "Its bands, in r²SCAN+rVV10, touch or overlap only slightly, and that functional can close a real gap."]}, "run_times": {"relaxation_and_ground_state": ["The learned potential PET-OMat, first guess at the structure, which DFT may not use (12 atoms): 9 s on 4 vCPUs (AMD EPYC).", "Our DFT code, r²SCAN+rVV10 single point (12 atoms, 40 k-points, spin-polarised): 44 s on 4 vCPUs (AMD EPYC).", "Our DFT code, r²SCAN+rVV10 single point, 12 runs (spin-polarised): from 40 s (24 atoms, 80 k-points, light settings) to 4.1 min (12 atoms, 180 k-points, light settings) on 16 vCPUs, summing to 28 min.", "Our DFT code, r²SCAN+rVV10 single point, 2 runs (48 atoms, 40 k-points, spin-polarised): 15 to 16 min each on 32 vCPUs (AMD EPYC).", "Our DFT code, r²SCAN+rVV10 relaxation, 4 runs (spin-polarised): from 4.2 min (12 atoms, 135 k-points, 6 steps) to 25 min (48 atoms, 40 k-points, 2 steps) on 16 vCPUs (Intel Xeon), summing to 47 min.", "Our DFT code, r²SCAN+rVV10 relaxation, 5 runs (spin-polarised): from 4.9 min (24 atoms, 32 k-points, 4 steps) to 26 min (48 atoms, 16 k-points, 4 steps) on 32 vCPUs, summing to 66 min.", "Our DFT code, r²SCAN+rVV10 single point, 14 runs: from 12 s (12 atoms, 180 k-points, light settings) to 2.9 min (24 atoms, 90 k-points, spin-polarised, light settings) on 16 vCPUs, summing to 19 min.", "Our DFT code, r²SCAN+rVV10 relaxation, with its SCF unconverged, 4 runs (24 atoms, spin-polarised): from 3.0 min (32 k-points) to 17 min (140 k-points) on 16 vCPUs (Intel Xeon), summing to 36 min.", "Our DFT code, r²SCAN+rVV10 single point with band energies, 4 runs (12 atoms, 294 k-points, spin-polarised): from 37 s (bands at 34 k-points) to 89 s (bands at 26 k-points) on 16 vCPUs, summing to 4.4 min."]}}